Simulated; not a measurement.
{"formula": "KNd2CuS4", "space_group": "Cmcm", "property": "phonon spectrum", "method": {"name": "harmonic phonons by finite displacements in r²SCAN", "program": "Our DFT code for the forces and phonopy 4.13 for the interpolation, with our own scripts for the force constants and sums", "known_error": "In our tests of r²SCAN on insulators without moments, the highest optical frequency at Γ, without any longitudinal shift, was typically 1.3% from the measured one (91 crystals) and the entropy at 298 K 1.2% (62), with nine in ten within about 6 and 4%, but one soft polar mode was 30% too low."}, "notes": ["The force constants are from frozen waves at 6 distinct wavevectors, on a superlattice that is at least 8 Å across.", "The LO–TO splitting is from Born charges and ε∞ found by perturbation theory in our DFT code with r²SCAN.", "The optical frequencies at Γ are without the shift of the longitudinal modes.", "On a superlattice under 10 Å across the displacements may be off by 5% or more, since it has few of the long waves on which they rest.", "The sums over the modes are given whether or not the crystal survives to each temperature, and leave out anharmonicity and thermal expansion.", "The sums also lack the part of the 4f electrons that are held in the core.", "An instability between the calculated wavevectors could be missed, as could a weak one to a uniform strain.", "The Debye temperature is that of a Debye spectrum with the same mean frequency, and can lie far from the usual one, which rests on the sound waves.", "The dispersion's lines are in the reciprocal axes of the conventional cell, and run from Γ up to the wave that doubles the primitive cell. A point with * is interpolated, which is least sure for the lowest branches, and can make a real mode imaginary. At ζ = 0 the longitudinal modes have their shift for that direction. On a superlattice under 10 Å across, a low mode with * can be off by half or more, as one was in our test of HfVGe.", "Wavevectors q are in the reciprocal axes of the conventional cell. After ≡ comes the shortest equivalent one.", "Our tests of these vibrations against measurement had no crystal with a partly filled 4f shell in the core.", "The remaining notes are on the crystal's structure and ground state.", "Nd is calculated as trivalent, with its 4f electrons held in the core, so their moment and levels are left out. Its PAW file is pslibrary's, regenerated with an added f projector that was set by agreement with VASP.", "r²SCAN puts Cu's and Ag's filled d levels too high, so such a compound's gap is typically 0.6 to 1.1 eV too narrow, and can close."], "structure": {"cell": {"a": 4.067, "b": 13.876, "c": 14.003}, "sites": [["K", "4c", 0, 0.1068, 0.25], ["Nd", "8f", 0, 0.3652, 0.0622], ["Cu", "4c", 0, 0.8371, 0.25], ["S", "4a", 0, 0, 0], ["S", "4c", 0, 0.4294, 0.25], ["S", "8f", 0, 0.2634, 0.6159]], "relaxed_in": "r²SCAN", "starting_structure": "a measured one from the Crystallography Open Database"}, "values": {"has_imaginary_modes": false, "highest_frequency_cm-1": 327, "optical_frequencies_at_gamma_cm-1": [35, 47, 62, 74, 78, 81, 82, 82, 82, 85, 95, 97, 103, 104, 109, 118, 118, 125, 126, 127, 130, 136, 148, 183, 187, 196, 205, 211, 212, 216, 223, 225, 226, 227, 235, 237, 247, 251, 257, 266, 279, 295, 316, 318, 321], "highest_longitudinal_frequency_at_gamma_cm-1": 326, "frequencies_at_zone_boundary_cm-1": {"q = (0, 0, 1/2)": [25, 25, 29, 29, 54, 54, 70, 70, 80, 80, 81, 81, 92, 92, 103, 103, 110, 110, 116, 116, 124, 124, 132, 132, 143, 143, 185, 185, 200, 200, 214, 214, 219, 219, 226, 226, 235, 235, 245, 245, 258, 258, 288, 288, 314, 314, 322, 322], "q = (1, 0, 0) ≡ (0, 1, 0)": [40, 54, 57, 57, 66, 66, 70, 72, 73, 74, 76, 77, 84, 92, 101, 101, 106, 106, 115, 115, 116, 117, 126, 132, 141, 145, 187, 190, 194, 206, 207, 221, 221, 225, 225, 226, 231, 231, 244, 250, 255, 268, 279, 294, 299, 312, 320, 327], "q = (1, 0, 1/2) ≡ (0, 1, 1/2)": [41, 41, 57, 57, 67, 67, 69, 69, 76, 76, 80, 80, 94, 94, 100, 100, 101, 101, 115, 115, 120, 120, 121, 121, 145, 145, 188, 188, 199, 199, 214, 214, 224, 224, 227, 227, 229, 229, 251, 251, 258, 258, 288, 288, 304, 304, 324, 324], "q = (1/2, 1/2, 0)": [69, 74, 76, 78, 81, 83, 85, 87, 88, 92, 94, 94, 100, 105, 106, 109, 111, 116, 117, 117, 127, 128, 134, 138, 146, 156, 204, 208, 212, 217, 224, 228, 229, 233, 236, 237, 238, 239, 244, 252, 258, 260, 261, 273, 295, 300, 303, 312], "q = (1/2, 1/2, 1/2)": [73, 73, 75, 75, 82, 82, 86, 86, 92, 92, 99, 99, 102, 102, 103, 103, 113, 113, 116, 116, 129, 129, 134, 134, 152, 152, 203, 203, 220, 220, 225, 225, 227, 227, 237, 237, 241, 241, 246, 246, 257, 257, 281, 281, 286, 286, 311, 311]}, "dispersion_cm-1": {"(ζ, 0, 0)": {"ζ = 0": [0, 0, 0, 35, 47, 62, 75, 78, 81, 82, 82, 82, 85, 95, 97, 103, 104, 109, 118, 118, 125, 126, 127, 131, 136, 148, 187, 196, 204, 211, 212, 216, 223, 225, 226, 227, 235, 237, 247, 251, 257, 266, 279, 290, 295, 316, 318, 321], "ζ = 1/2*": [69, 74, 78, 78, 80, 83, 85, 87, 88, 92, 94, 98, 98, 105, 106, 111, 111, 116, 116, 117, 119, 127, 133, 147, 149, 151, 205, 210, 211, 213, 225, 229, 230, 234, 234, 236, 239, 239, 244, 253, 257, 260, 261, 275, 295, 300, 303, 313], "ζ = 1": [40, 54, 57, 57, 66, 66, 70, 72, 73, 74, 76, 77, 84, 92, 101, 101, 106, 106, 115, 115, 116, 117, 126, 132, 141, 145, 187, 190, 194, 206, 207, 221, 221, 225, 225, 226, 231, 231, 244, 250, 255, 268, 279, 294, 299, 312, 320, 327]}, "(0, ζ, 0)": {"ζ = 0": [0, 0, 0, 35, 47, 62, 74, 78, 81, 82, 82, 82, 87, 95, 97, 103, 104, 109, 118, 118, 125, 127, 130, 134, 136, 148, 183, 187, 196, 205, 211, 216, 223, 225, 226, 227, 235, 237, 238, 251, 257, 264, 279, 295, 302, 316, 320, 321], "ζ = 1/2*": [27, 34, 47, 50, 54, 63, 69, 71, 74, 78, 79, 80, 88, 98, 102, 102, 103, 106, 115, 117, 121, 124, 130, 133, 141, 143, 184, 190, 194, 205, 212, 217, 222, 224, 226, 230, 231, 232, 240, 251, 257, 267, 279, 295, 301, 313, 320, 324], "ζ = 1": [40, 54, 57, 57, 66, 66, 70, 72, 73, 74, 76, 77, 84, 92, 101, 101, 106, 106, 115, 115, 116, 117, 126, 132, 141, 145, 187, 190, 194, 206, 207, 221, 221, 225, 225, 226, 231, 231, 244, 250, 255, 268, 279, 294, 299, 312, 320, 327]}, "(0, 0, ζ)": {"ζ = 0": [0, 0, 0, 37, 47, 62, 74, 78, 81, 82, 82, 85, 91, 95, 97, 103, 104, 109, 118, 119, 126, 127, 131, 131, 136, 148, 183, 187, 196, 205, 212, 216, 221, 223, 225, 226, 227, 235, 247, 249, 251, 266, 279, 295, 310, 316, 318, 326], "ζ = 1/4*": [13, 15, 27, 35, 41, 65, 73, 74, 79, 81, 81, 82, 91, 93, 103, 104, 104, 110, 117, 118, 125, 126, 130, 132, 139, 147, 184, 186, 197, 203, 213, 217, 217, 222, 225, 227, 230, 236, 246, 247, 254, 263, 282, 293, 311, 316, 319, 325], "ζ = 1/2": [25, 25, 29, 29, 54, 54, 70, 70, 80, 80, 81, 81, 92, 92, 103, 103, 110, 110, 116, 116, 124, 124, 132, 132, 143, 143, 185, 185, 200, 200, 214, 214, 219, 219, 226, 226, 235, 235, 245, 245, 258, 258, 288, 288, 314, 314, 322, 322]}}, "density_of_states": {"bin_width_cm-1": 20, "percent_of_modes": [0, 1, 3, 10, 13, 15, 10, 3, 0, 1, 9, 13, 9, 2, 5, 5, 1]}, "mean_frequency_cm-1": 167, "mean_frequency_by_element_cm-1": {"K": 107, "Nd": 112, "Cu": 109, "S": 223}, "debye_temperature_of_the_mean_frequency_K": 320, "widest_gap_cm-1": 27, "branch_groups": [{"branches": 26, "range_cm-1": [0, 156], "kinetic_energy_percent": {"Nd": 41, "K": 23, "Cu": 21, "S": 15}}, {"branches": 22, "range_cm-1": [183, 327], "kinetic_energy_percent": {"S": 91}}], "zero_point_energy_meV_per_atom": 31.0, "vibrational_free_energy_meV_per_atom": {"50 K": 30, "100 K": 26, "200 K": 6, "298 K": -24, "600 K": -161, "1000 K": -402}, "vibrational_entropy_J_per_K_mol_atoms": {"50 K": 4.0, "100 K": 12.1, "200 K": 25.4, "298 K": 34.5, "600 K": 51.3, "1000 K": 63.9}, "isochoric_heat_capacity_J_per_K_mol_atoms": {"50 K": 7.9, "100 K": 15.8, "200 K": 21.7, "298 K": 23.4, "600 K": 24.5, "1000 K": 24.8}, "isochoric_specific_heat_at_298_K_J_per_g_K": 0.36, "mean_on_site_force_constant_N_per_m": {"K": 28, "Nd": 131, "Cu": 52, "S": 102}, "rms_displacement_along_one_axis_at_298_K_Å": {"K": 0.145, "Nd": 0.086, "Cu": 0.119, "S": 0.097}, "rms_displacement_along_one_axis_at_0_K_Å": {"K": 0.066, "Nd": 0.036, "Cu": 0.053, "S": 0.053}, "rms_displacement_by_axis_at_298_K_Å": {"K": {"a": 0.124, "b": 0.126, "c": 0.179}, "Nd": {"a": 0.079, "b": 0.09, "c": 0.09}, "Cu": {"a": 0.132, "b": 0.12, "c": 0.103}, "S": {"a": 0.088, "b": 0.098, "c": 0.106}}}, "ground_state": {"method": "r²SCAN", "program": "our DFT code", "energy_above_hull_meV_per_atom": 0, "magnetic_order_without_4f_moments": "none"}, "notes_on_the_results": {"notes": ["The zone's boundary is listed only where a wave doubles the cell. The softest mode there has 60% of its kinetic energy on Nd and 25% on S, and moves the atoms mostly along b. S moves furthest."]}, "run_times": {"this_property": ["Our DFT code, r²SCAN single point, 71 runs: from 17 s (16 atoms, 64 k-points) to 1.9 min (32 atoms, 32 k-points) on 16 vCPUs, summing to 51 min.", "Our DFT code, r²SCAN DFPT permittivity and Born charges with their ground state (16 atoms, 80 k-points, 320-point k-mesh for the field's response in a reduced basis): 7.0 min on 16 vCPUs (AMD EPYC).", "phonopy, phonon spectrum and thermal properties from given force constants (16 atoms): 4 s on 4 vCPUs (AMD EPYC).", "phonopy, phonon density of states from given force constants (16 atoms): 3 s on 4 vCPUs (AMD EPYC).", "phonopy, phonon dispersion from given force constants (16 atoms): 2 s on 4 vCPUs (AMD EPYC).", "Together these used 16 vCPU-hours."]}}